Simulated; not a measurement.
{"material": "amorphous SiO₂/largely crystalline HfO₂ with an oxide layer of 50% Nb and 50% Tm, at 10.9×10¹⁴ cations/cm²", "family": "thinner and thicker dipole layers between amorphous silica and largely crystalline hafnia", "design": {"dopant": "Nb", "codopant": "Tm", "share": 50, "cations": 12}, "added_cations_1e14_per_cm2": {"Nb": 5.44, "Tm": 5.44}, "method": "Learned potentials made this structure. NEP89 quenched the two films, and PET-MAD relaxed them, and then, with every mass set to 25 u, melted the middle of the stack at 5000 K, held it at 3200 K for 4.5 ps, cooled it to 1400 K in 9 ps and then to 100 K, and relaxed it. r²SCAN in our DFT code at 500 eV (PAW, Γ point, dipole correction) then relaxed it for up to 12 steps, towards 0.12 eV/Å. Atoms tagged 0 stayed where the potentials put them, and those tagged 2 moved as one body. The undoped stacks' and crystalline oxides' values were calculated beforehand in our DFT code, with the same PAW files. A threshold shift is the vacuum step of a blank, which is the same stack with a layer of HfO₂, less this stack's. The learned potential is poor for open 4f shells, so it melted Lu in place of Tm, and only the DFT relaxation tells the two apart. There Tm is trivalent, with its 4f electrons held in the core, so their levels are left out of the gap. The blank's layer has as many cations as this one. What HSE06 adds to the blank is taken from a blank with eight. No cell was tested for whether bonds still join the silica to the hafnia.", "check_against_measurements": "At this dose the method failed its check. With La, Al and Y, mean shifts from the blank were 0.37 V off, where predicting no shift gives 0.29, though the three came out in the measured order. From the stack with no layer, which wasn't the check's zero, they were 0.20 V off. The measured values were interpolated or scaled from other doses, and the other elements and quantities are unchecked at this one. No measured shift was compared for Nb. No measured shift was compared for Tm.", "limits": "There is no silicon channel, gate metal or fixed charge, and the layer was put at the interface by hand. The potentials have no explicit long-range electrostatics. PET-MAD's energies favour large dipoles more than r²SCAN's do, so it probably exaggerates differences between layers. The slab's free faces can set its gap. The melt's height is fixed by an assumed volume for each oxide, which the added thickness mostly repeats.", "note": "This is one small glass. Its step scatters from glass to glass by 0.6 to 1.2 V, depending on the layer, so only the mean of many is a prediction. A state's shares are as our DFT code divides it among the atoms, and another division would give other shares.", "caution": "Some of these results are doubtful; see the notes after them.", "zero_of_the_shifts": "The blank only adds HfO₂ to HfO₂, which should shift nothing, yet its vacuum step lies 0.41 ± 0.05 V from that of the stack with no layer, for an unknown cause. So the zero of these shifts is unsure by about that much, and those from the blank were mostly more negative than the measured ones. This layer's mean shift is negative from the blank and positive from the stack with no layer, so the calculation doesn't show which way it moves a threshold.", "threshold_shift_of_all_cells_V": {"mean": -0.107, "standard_error": 0.078, "cells": 128, "mean_from_the_stack_with_no_layer": 0.303}, "r2SCAN": {"vacuum_step_hafnia_less_silica_eV": -1.052, "slab_gap_eV": 2.984, "highest_filled_state_shares": {"O": 0.96, "Si": 0.0, "Hf": 0.03, "Nb": 0.0, "Tm": 0.0}, "lowest_empty_state_shares": {"O": 0.31, "Si": 0.0, "Hf": 0.01, "Nb": 0.65, "Tm": 0.02}, "threshold_shift_V": -0.704, "largest_force_left_eV_per_angstrom": 0.109, "dopants": {"Nb": {"effective_coordination_number": 4.82, "oxygen_bond_angstrom": 1.929, "share_of_its_oxygens_on_Si": 0.2, "share_of_its_oxygens_on_Hf": 0.56}, "Tm": {"effective_coordination_number": 4.95, "oxygen_bond_angstrom": 2.187, "share_of_its_oxygens_on_Si": 0.36, "share_of_its_oxygens_on_Hf": 0.54}}, "Si_O_Si_bridges": 40, "oxygens_on_one_Si": 16, "O_O_bonds": 0}, "structure_from_the_learned_potentials": {"cell_angstrom": [10.5, 10.5, 31.0], "elements": "O O O O O O O O O Si O O Si Si O Si Si Si O O O O O O O Si O O O O O Si O O O O O O O O O O Si Si Si O Si O O O Si O O O Si Si O O Si Si Si O Si O Si Si O O Si O Si Si O Hf O O Hf Hf Hf O O Hf Hf O O O O Hf O O O O Hf Hf Hf Hf Hf O O O O Hf Hf O O O Hf O Hf O O O Hf Hf O O Hf O O Hf O Hf O O O Hf Hf O O O O O O Hf O O O O O O O O O O Nb O O O Tm O Tm O O O O O Nb Nb O O O Nb Tm O O O O Nb O Nb O O Tm Tm O O O Tm O O", "tags": "011011101101010001010010001001110010000111001101111111010001000001001111211122121221111211221111112221122222122211212222221212211111221222121111111111111111111111111111111111111111", "positions_angstrom": [[2.528, 2.356, 7.958], [5.797, 6.729, 13.353], [7.684, 9.498, 10.089], [9.384, 2.866, 5.686], [0.871, 8.092, 12.719], [5.098, 4.746, 16.08], [0.407, 5.223, 21.924], [5.701, 1.542, 8.344], [4.694, 2.102, 10.887], [2.897, 7.108, 9.887], [9.777, 0.232, 5.955], [4.305, 6.378, 9.574], [1.121, 2.605, 8.732], [5.689, 3.665, 17.186], [4.651, 5.591, 5.416], [5.046, 5.304, 8.57], [5.757, 1.38, 6.731], [0.477, 7.152, 11.474], [10.267, 6.33, 7.771], [10.062, 8.37, 17.994], [6.161, 8.542, 8.073], [0.676, 4.146, 8.576], [2.449, 8.674, 14.89], [8.3, 8.687, 6.404], [2.06, 7.514, 8.556], [2.782, 2.344, 6.34], [2.806, 0.097, 11.975], [6.246, 7.569, 5.63], [6.214, 5.723, 7.538], [10.03, 7.933, 10.41], [1.755, 6.315, 10.827], [8.926, 5.104, 11.524], [2.756, 3.814, 5.652], [6.211, 10.37, 6.256], [1.903, 0.647, 15.433], [10.495, 1.789, 7.891], [9.468, 9.701, 8.41], [2.093, 6.323, 6.247], [4.251, 1.66, 6.118], [5.053, 9.887, 10.217], [1.144, 2.229, 10.294], [6.196, 7.621, 10.737], [6.706, 8.83, 6.576], [8.045, 3.649, 6.272], [4.007, 9.594, 11.497], [0.844, 2.606, 13.668], [3.29, 5.213, 6.234], [1.772, 6.105, 14.201], [9.802, 10.359, 11.184], [3.168, 8.351, 10.839], [9.298, 9.388, 9.987], [5.565, 4.042, 9.381], [7.231, 2.383, 10.302], [10.285, 5.773, 12.157], [1.117, 7.121, 7.285], [4.624, 2.777, 12.418], [1.428, 1.684, 5.691], [7.371, 4.934, 5.444], [9.78, 4.975, 8.537], [7.452, 2.686, 11.871], [6.162, 5.963, 5.933], [6.855, 2.518, 6.296], [9.676, 9.382, 6.839], [8.59, 4.231, 7.712], [10.389, 1.69, 6.259], [6.233, 8.897, 9.702], [3.717, 4.89, 7.765], [0.492, 8.458, 6.594], [1.35, 7.646, 14.254], [9.122, 5.238, 9.955], [5.725, 2.46, 9.681], [6.805, 7.272, 12.188], [3.603, 9.17, 25.584], [3.25, 8.119, 19.16], [9.174, 3.574, 18.733], [3.274, 2.842, 21.524], [1.854, 2.77, 25.154], [1.855, 8.019, 25.152], [8.712, 3.81, 16.801], [7.106, 6.729, 25.52], [2.003, 9.516, 20.41], [3.603, 5.355, 24.053], [5.354, 8.018, 25.152], [1.866, 6.832, 20.254], [1.502, 4.499, 19.264], [4.857, 9.488, 19.274], [7.24, 5.644, 21.831], [0.108, 0.105, 24.053], [10.304, 8.056, 21.808], [8.876, 6.178, 19.904], [0.102, 3.92, 25.577], [5.353, 9.485, 23.764], [1.986, 1.02, 21.234], [5.334, 9.687, 21.188], [5.175, 6.363, 21.214], [8.814, 0.955, 21.348], [5.222, 2.575, 21.549], [6.544, 8.034, 21.301], [0.105, 6.731, 25.52], [3.605, 1.48, 25.526], [1.855, 4.234, 23.762], [4.21, 0.805, 18.397], [1.384, 9.198, 16.694], [8.856, 9.489, 23.76], [1.856, 1.507, 23.572], [8.857, 6.76, 23.566], [8.854, 2.768, 25.147], [0.105, 9.172, 25.578], [7.695, 4.387, 20.043], [7.101, 3.918, 25.573], [5.351, 1.506, 23.566], [7.105, 1.479, 25.517], [8.481, 7.391, 21.44], [1.718, 8.052, 21.774], [5.354, 6.757, 23.568], [4.587, 2.738, 17.847], [5.352, 2.768, 25.147], [8.854, 4.237, 23.759], [8.86, 1.509, 23.564], [0.104, 5.354, 24.052], [1.857, 6.756, 23.569], [7.104, 0.102, 24.051], [0.153, 0.334, 22.003], [3.604, 3.921, 25.58], [8.027, 9.464, 16.956], [7.103, 5.354, 24.052], [3.604, 0.103, 24.058], [5.648, 4.253, 20.584], [7.029, 0.171, 21.972], [3.473, 5.385, 21.94], [7.79, 2.695, 21.102], [3.94, 8.104, 21.471], [1.857, 9.483, 23.76], [8.856, 8.021, 25.148], [2.474, 1.411, 19.251], [3.604, 6.729, 25.524], [0.104, 1.479, 25.524], [5.352, 4.235, 23.758], [3.728, 0.233, 22.024], [7.105, 9.17, 25.577], [0.836, 2.739, 20.986], [0.324, 3.108, 16.537], [8.59, 9.436, 20.189], [4.633, 6.692, 19.368], [6.248, 5.819, 14.993], [0.081, 8.031, 15.25], [8.868, 1.814, 15.696], [9.538, 5.666, 17.048], [1.663, 4.508, 12.941], [6.764, 2.741, 16.339], [0.966, 1.012, 11.955], [7.911, 8.382, 12.695], [1.944, 7.482, 17.7], [7.474, 10.202, 14.658], [3.53, 3.952, 12.435], [3.023, 9.775, 17.641], [0.331, 1.652, 15.294], [8.468, 10.184, 13.136], [10.126, 0.234, 13.816], [4.404, 1.744, 13.612], [7.854, 4.962, 15.091], [7.166, 0.732, 16.375], [0.338, 6.318, 18.717], [8.809, 3.58, 12.042], [6.178, 3.404, 12.564], [6.851, 4.433, 18.088], [7.697, 1.24, 12.526], [1.845, 4.41, 21.129], [5.303, 0.388, 16.39], [9.136, 10.059, 18.496], [6.694, 7.23, 15.975], [0.116, 0.298, 17.188], [0.651, 2.538, 18.717], [8.824, 7.516, 16.341], [4.834, 9.331, 12.85], [5.273, 1.228, 20.16], [7.64, 0.935, 18.175], [3.926, 10.428, 14.443], [7.661, 5.914, 11.973], [9.838, 1.05, 19.571]]}, "structure_after_r2SCAN": {"cell_angstrom": [10.5, 10.5, 31.0], "elements": "O O O O O O O O O Si O O Si Si O Si Si Si O O O O O O O Si O O O O O Si O O O O O O O O O O Si Si Si O Si O O O Si O O O Si Si O O Si Si Si O Si O Si Si O O Si O Si Si O Hf O O Hf Hf Hf O O Hf Hf O O O O Hf O O O O Hf Hf Hf Hf Hf O O O O Hf Hf O O O Hf O Hf O O O Hf Hf O O Hf O O Hf O Hf O O O Hf Hf O O O O O O Hf O O O O O O O O O O Nb O O O Tm O Tm O O O O O Nb Nb O O O Nb Tm O O O O Nb O Nb O O Tm Tm O O O Tm O O", "tags": "011011101101010001010010001001110010000111001101111111010001000001001111211122121221111211221111112221122222122211212222221212211111221222121111111111111111111111111111111111111111", "positions_angstrom": [[2.528, 2.356, 7.958], [5.838, 6.83, 13.341], [7.706, 9.502, 10.095], [9.384, 2.866, 5.686], [0.978, 8.162, 12.556], [5.295, 4.818, 15.996], [0.79, 5.221, 21.594], [5.701, 1.542, 8.344], [4.848, 2.041, 10.882], [2.924, 7.11, 9.869], [9.777, 0.232, 5.955], [4.328, 6.387, 9.56], [1.121, 2.605, 8.732], [5.976, 3.718, 17.014], [4.651, 5.591, 5.416], [5.046, 5.304, 8.57], [5.757, 1.38, 6.731], [0.504, 7.154, 11.402], [10.267, 6.33, 7.771], [10.376, 8.38, 17.741], [6.161, 8.542, 8.073], [0.676, 4.146, 8.576], [2.689, 8.625, 14.656], [8.3, 8.687, 6.404], [2.06, 7.514, 8.556], [2.782, 2.344, 6.34], [2.926, 0.142, 11.854], [6.246, 7.569, 5.63], [6.214, 5.723, 7.538], [10.043, 7.897, 10.329], [1.778, 6.276, 10.776], [8.947, 5.142, 11.519], [2.756, 3.814, 5.652], [6.211, 10.37, 6.256], [2.112, 0.608, 15.137], [10.495, 1.789, 7.891], [9.468, 9.701, 8.41], [2.093, 6.323, 6.247], [4.251, 1.66, 6.118], [5.07, 9.876, 10.113], [1.179, 2.277, 10.298], [6.236, 7.608, 10.694], [6.706, 8.83, 6.576], [8.045, 3.649, 6.272], [4.077, 9.605, 11.415], [0.988, 2.598, 13.469], [3.29, 5.213, 6.234], [1.93, 6.105, 13.904], [9.874, 10.319, 11.118], [3.209, 8.341, 10.824], [9.312, 9.35, 9.963], [5.556, 4.044, 9.38], [7.348, 2.466, 10.197], [10.281, 5.849, 12.143], [1.117, 7.121, 7.285], [4.774, 2.762, 12.383], [1.428, 1.684, 5.691], [7.371, 4.934, 5.444], [9.78, 4.975, 8.537], [7.579, 2.699, 11.781], [6.162, 5.963, 5.933], [6.855, 2.518, 6.296], [9.676, 9.382, 6.839], [8.59, 4.231, 7.712], [10.389, 1.69, 6.259], [6.264, 8.891, 9.681], [3.717, 4.89, 7.765], [0.492, 8.458, 6.594], [1.55, 7.646, 14.036], [9.131, 5.266, 9.947], [5.808, 2.473, 9.657], [6.846, 7.288, 12.152], [3.976, 9.164, 25.259], [3.625, 8.112, 18.83], [9.497, 3.589, 18.468], [3.651, 2.843, 21.206], [2.228, 2.764, 24.829], [2.228, 8.013, 24.827], [8.991, 3.891, 16.568], [7.479, 6.723, 25.196], [2.356, 9.499, 20.098], [3.977, 5.349, 23.728], [5.728, 8.012, 24.828], [2.261, 6.817, 19.932], [1.881, 4.474, 18.943], [5.192, 9.492, 18.966], [7.615, 5.646, 21.531], [0.481, 0.099, 23.728], [10.68, 8.05, 21.491], [9.24, 6.192, 19.609], [0.475, 3.914, 25.252], [5.726, 9.479, 23.439], [2.342, 1.003, 20.931], [5.695, 9.683, 20.878], [5.542, 6.364, 20.88], [9.161, 0.969, 21.065], [5.608, 2.593, 21.245], [6.901, 8.028, 20.956], [0.478, 6.725, 25.195], [3.979, 1.474, 25.201], [2.228, 4.228, 23.437], [4.541, 0.814, 18.14], [1.652, 9.191, 16.456], [9.23, 9.483, 23.435], [2.23, 1.501, 23.247], [9.231, 6.754, 23.241], [9.228, 2.762, 24.822], [0.478, 9.166, 25.253], [8.054, 4.404, 19.784], [7.475, 3.912, 25.248], [5.724, 1.5, 23.241], [7.479, 1.473, 25.192], [8.851, 7.406, 21.127], [2.093, 8.018, 21.455], [5.728, 6.751, 23.244], [4.914, 2.78, 17.71], [5.726, 2.762, 24.822], [9.227, 4.231, 23.434], [9.233, 1.503, 23.239], [0.477, 5.348, 23.727], [2.23, 6.75, 23.244], [7.478, 0.096, 23.726], [0.509, 0.334, 21.682], [3.978, 3.915, 25.255], [8.426, 9.551, 16.631], [7.477, 5.348, 23.727], [3.978, 0.097, 23.733], [6.004, 4.273, 20.27], [7.395, 0.159, 21.659], [3.848, 5.387, 21.621], [8.1, 2.707, 20.846], [4.307, 8.097, 21.134], [2.23, 9.477, 23.435], [9.229, 8.015, 24.824], [2.784, 1.395, 18.95], [3.977, 6.723, 25.199], [0.478, 1.473, 25.199], [5.725, 4.229, 23.433], [4.077, 0.21, 21.708], [7.478, 9.164, 25.252], [1.196, 2.733, 20.681], [0.615, 3.144, 16.277], [8.944, 9.42, 19.913], [4.998, 6.683, 19.031], [6.393, 5.974, 14.966], [0.321, 8.02, 15.064], [9.109, 1.861, 15.524], [9.901, 5.677, 16.8], [1.786, 4.494, 12.64], [7.024, 2.821, 16.103], [1.061, 0.957, 11.906], [8.026, 8.339, 12.627], [2.266, 7.487, 17.408], [7.528, 10.253, 14.475], [3.692, 3.941, 12.33], [3.358, 9.791, 17.279], [0.555, 1.653, 15.11], [8.584, 10.168, 13.001], [10.226, 0.201, 13.716], [4.565, 1.754, 13.59], [8.069, 5.225, 14.985], [7.436, 0.809, 16.184], [0.705, 6.313, 18.435], [8.917, 3.608, 12.009], [6.321, 3.389, 12.515], [7.192, 4.494, 17.848], [7.862, 1.236, 12.361], [2.23, 4.392, 20.806], [5.565, 0.48, 16.237], [9.456, 10.076, 18.229], [6.819, 7.382, 15.965], [0.433, 0.353, 16.967], [0.975, 2.533, 18.421], [9.038, 7.484, 16.119], [4.97, 9.359, 12.722], [5.628, 1.218, 19.889], [7.868, 0.91, 17.993], [4.17, 10.412, 14.41], [7.64, 5.888, 11.951], [10.12, 1.083, 19.284]]}, "notes_on_the_results": {"known_limit": "Where our DFT code holds a lanthanide's 4f shell in the core, it uses pslibrary's PAW files with an added f projector. That projector was set by agreement with VASP, so a repeat in VASP isn't wholly independent. "}, "run_times": ["melt and quench of 2 cells with the learned potential PET-MAD, 64 runs (180 atoms): 2,581 to 5,042 s each on 4 vCPUs (AMD EPYC, Intel Xeon).", "r²SCAN relaxation in our DFT code, 128 runs (180 atoms): 157 to 736 s each on 16 vCPUs (AMD EPYC, Intel Xeon).", "HSE06 single point in our DFT code, 4 runs (180 atoms): 952 to 1,019 s each on 16 vCPUs (AMD EPYC)."]}